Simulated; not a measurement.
{"formula": "RuH2Cl6", "space_group": "C2/c", "property": "band gap", "method": {"name": "HSE06, without phonons or spin–orbit coupling", "program": "dft", "known_error": "In our one test on a magnet of a 4d or 5d metal HSE06's gap was about 2 eV wider than the measured one, and in 44 magnetic insulators of 3d metals it missed by 0.7 eV on average."}, "notes": ["Coordinates of k are in the reciprocal axes of the conventional cell.", "The remaining notes are on the crystal's structure and ground state.", "r²SCAN+rVV10 can choose the wrong magnetic order, or give one to a crystal that really has none."], "caution": "The crystal's structure or ground state is in some doubt; see the notes after the results.", "values": {"band_gap_eV": 1.48, "gap_type": "direct", "valence_top_at": "zone-boundary point k = (0.5, 0.5, 0)", "conduction_bottom_at": "zone-boundary point k = (0.5, 0.5, 0)", "least_direct_gap_eV": 1.48}, "structure": {"cell": {"a": 12.246, "b": 10.757, "c": 5.931, "beta": 96.89}, "sites": [["Ru", "4e", 0, 0.0893, 0.25], ["H", "8f", 0.125, 0.4764, 0.7914], ["Cl", "8f", 0.1064, 0.077, 0.6086], ["Cl", "8f", 0.1163, 0.2287, 0.1303], ["Cl", "8f", 0.1293, 0.4084, 0.6114]], "relaxed_in": "r²SCAN+rVV10", "starting_structure": "a calculated one from the Alexandria database"}, "ground_state": {"method": "r²SCAN+rVV10", "program": "dft", "energy_above_hull_meV_per_atom": 32, "band_gap_eV": 0.27, "magnetic_order": "ferromagnetic", "kind_of_order_is_decided_in_this_method": false}, "notes_on_the_results": {"notes": ["Both edges belong to the minority spin.", "The valence bands are as high at a point near k = (0.91, 0.03, −0.16), to within 0.01 eV.", "The remaining notes are on the crystal's structure and ground state.", "The magnetic order is undecided, since the lowest states are too close to rank with confidence.", "A distortion to a lower symmetry strains the crystal by up to 2.9% and shifts atoms by up to 0.08 Å, which is averaged out in the structure that is given.", "The ground state leaves out spin–orbit coupling, which is strong on Ru, and can change or remove the moments, and with them the order and any gap."]}, "run_times": {"this_property": ["HSE06 single point with band energies (18 atoms, 24 k-points, bands at 7 k-points, spin-polarised): 84 s on 16 vCPUs (Intel Xeon)."]}}